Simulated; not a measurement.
{"material": "amorphous Hf₀.₈Ba₀.₂O₁.₈ on GaN", "family": "amorphous insulators on GaN and silicon carbide", "design": {"channel": "GaN", "host": "Hf", "guest": "Ba", "share": 0.2, "nitrogen": 0}, "what": "one periodic stack of amorphous Hf₀.₈Ba₀.₂O₁.₈ and GaN(0001), with two interfaces", "formula": "Ba7Ga120Hf28H18N120O72", "method": "Quenched from the melt with the learned potential PET-MAD, and partly relaxed in r²SCAN with the channel's inner planes held. The barriers use this stack's line-up, HSE06 edges for the channel, and dielectric-dependent PBE0 edges for the vibrating glass. The channel is two mirrored halves, whose backs are capped with hydrogen and face each other across a gap.", "check_against_measurements": {"summary": "Barriers for holes were compared with 18 photoemission values from three groups, mostly of simple oxides on GaN. A change of insulator within one group's values was 0.63 eV off, against 1.03 eV for predicting no change, but among the metal oxides alone it was hardly better than predicting no change. Barriers for electrons failed the same check (1.6 eV off, no better than no change), and oxynitrides, the interface's own dipole and the other properties are unchecked.", "properties": {"barrier for holes": {"bar": "missed, with an error in a change of 0.63 eV, where 0.5 was allowed and predicting no change gives 1.03", "least_change_taken_as_resolved": "0.65 eV"}}, "failed": {"barrier for electrons": "an error in a change of 1.63 eV, against a bar of 0.50 and 1.60 for predicting no change"}}, "known_limit": "Against 12 measured cases on GaN and SiC, ten of this method's conduction edges were within about 0.8 eV, as often high as low. MgO's was about 3 eV too low, and that of an oxide of Al and Ti 1.5 eV too high. So a change in the barrier for electrons between insulators was no better than predicting none.", "caveats": ["By our own rule, a cell is partly crystallised if its cations' strongest Bragg peak is over half a perfect crystal's. Glassy ones have 0.15 to 0.4 of it, and some lie between.", "The hybrid's gaps of these glasses can miss those of real films by about 2 eV either way. Silica's is 9.9 eV against a measured 8.9 (Afanas'ev and Stesmans, 2000), and MgO's barriers on GaN are 2.3 eV for holes and 0.1 for electrons, against a measured 1.2 and 2.8 (Supardan and colleagues, 2019)."], "against_photoemission": "This very pair wasn't compared. In the check's HfO₂ on GaN, the barrier for holes is 0.31 eV above the median of 2 series of measurements (whose values span 1.3 eV). This design may miss by another amount.", "quench_ps": 13.8, "partly_crystallised": false, "strongest_bragg_peak_of_the_cations": 0.251, "barriers_ev": {"electrons": 1.968, "holes": 1.036}, "r2scan_gap_at_one_k_point_ev": 1.771, "largest_force_left_ev_angstrom": 0.196, "structure_from_learned_potential": {"lattice_angstrom": [[9.567, 5.524, 0.0], [-9.567, 5.524, 0.0], [0.0, 0.0, 46.458]], "sites_fractional": [["Ga", 0.9956, 0.4987, 0.6026], ["Ga", 0.1666, 0.8298, 0.6002], ["Ga", 0.9942, 0.9999, 0.6035], ["Ga", 0.1598, 0.3332, 0.6062], ["Ga", 0.3299, 0.6638, 0.602], ["Ga", 0.3232, 0.1587, 0.6064], ["Ga", 0.4929, 0.4968, 0.6044], ["Ga", 0.6656, 0.831, 0.6035], ["Ga", 0.4968, 0.0016, 0.6028], ["Ga", 0.6625, 0.334, 0.6041], ["Ga", 0.8348, 0.6697, 0.6056], ["Ga", 0.8276, 0.165, 0.6045], ["N", 0.1637, 0.662, 0.5883], ["N", 0.3313, 0.0006, 0.5893], ["N", 0.1619, 0.167, 0.5913], ["N", 0.3279, 0.4961, 0.5903], ["N", 0.4987, 0.8331, 0.5901], ["N", 0.4905, 0.3269, 0.5913], ["N", 0.664, 0.6638, 0.5907], ["N", 0.8291, 0.9996, 0.59], ["N", 0.6641, 0.1683, 0.5904], ["N", 0.83, 0.5014, 0.5902], ["N", 0.9984, 0.8345, 0.5901], ["N", 0.994, 0.3305, 0.5901], ["Ga", 0.1662, 0.6655, 0.5469], ["Ga", 0.3337, 0.0013, 0.5476], ["Ga", 0.1667, 0.1672, 0.5489], ["Ga", 0.3325, 0.4987, 0.5482], ["Ga", 0.5002, 0.8335, 0.5479], ["Ga", 0.4983, 0.332, 0.5488], ["Ga", 0.6665, 0.666, 0.5485], ["Ga", 0.8329, 0.0003, 0.548], ["Ga", 0.667, 0.1675, 0.5482], ["Ga", 0.8328, 0.5004, 0.5482], ["Ga", 0.9988, 0.8332, 0.5479], ["Ga", 0.9997, 0.3327, 0.5483], ["N", 0.0, 0.5, 0.5343], ["N", 0.1667, 0.8333, 0.5343], ["N", 0.0, 0.0, 0.5343], ["N", 0.1667, 0.3333, 0.5343], ["N", 0.3333, 0.6667, 0.5343], ["N", 0.3333, 0.1667, 0.5343], ["N", 0.5, 0.5, 0.5343], ["N", 0.6667, 0.8333, 0.5343], ["N", 0.5, 0.0, 0.5343], ["N", 0.6667, 0.3333, 0.5343], ["N", 0.8333, 0.6667, 0.5343], ["N", 0.8333, 0.1667, 0.5343], ["Ga", 0.0, 0.5, 0.4921], ["Ga", 0.1667, 0.8333, 0.4921], ["Ga", 0.0, 0.0, 0.4921], ["Ga", 0.1667, 0.3333, 0.4921], ["Ga", 0.3333, 0.6667, 0.4921], ["Ga", 0.3333, 0.1667, 0.4921], ["Ga", 0.5, 0.5, 0.4921], ["Ga", 0.6667, 0.8333, 0.4921], ["Ga", 0.5, 0.0, 0.4921], ["Ga", 0.6667, 0.3333, 0.4921], ["Ga", 0.8333, 0.6667, 0.4921], ["Ga", 0.8333, 0.1667, 0.4921], ["N", 0.1667, 0.6667, 0.4783], ["N", 0.3333, 1.0, 0.4783], ["N", 0.1667, 0.1667, 0.4783], ["N", 0.3333, 0.5, 0.4783], ["N", 0.5, 0.8333, 0.4783], ["N", 0.5, 0.3333, 0.4783], ["N", 0.6667, 0.6667, 0.4783], ["N", 0.8333, 1.0, 0.4783], ["N", 0.6667, 0.1667, 0.4783], ["N", 0.8333, 0.5, 0.4783], ["N", 0.0, 0.8333, 0.4783], ["N", 1.0, 0.3333, 0.4783], ["Ga", 0.1667, 0.6667, 0.4362], ["Ga", 0.3333, 1.0, 0.4362], ["Ga", 0.1667, 0.1667, 0.4362], ["Ga", 0.3333, 0.5, 0.4362], ["Ga", 0.5, 0.8333, 0.4362], ["Ga", 0.5, 0.3333, 0.4362], ["Ga", 0.6667, 0.6667, 0.4362], ["Ga", 0.8333, 1.0, 0.4362], ["Ga", 0.6667, 0.1667, 0.4362], ["Ga", 0.8333, 0.5, 0.4362], ["Ga", 0.0, 0.8333, 0.4362], ["Ga", 1.0, 0.3333, 0.4362], ["N", 0.0, 0.5, 0.4224], ["N", 0.1667, 0.8333, 0.4224], ["N", 0.0, 0.0, 0.4224], ["N", 0.1667, 0.3333, 0.4224], ["N", 0.3333, 0.6667, 0.4224], ["N", 0.3333, 0.1667, 0.4224], ["N", 0.5, 0.5, 0.4224], ["N", 0.6667, 0.8333, 0.4224], ["N", 0.5, 0.0, 0.4224], ["N", 0.6667, 0.3333, 0.4224], ["N", 0.8333, 0.6667, 0.4224], ["N", 0.8333, 0.1667, 0.4224], ["Ga", 0.0, 0.5, 0.3803], ["Ga", 0.1667, 0.8333, 0.3803], ["Ga", 0.0, 0.0, 0.3803], ["Ga", 0.1667, 0.3333, 0.3803], ["Ga", 0.3333, 0.6667, 0.3803], ["Ga", 0.3333, 0.1667, 0.3803], ["Ga", 0.5, 0.5, 0.3803], ["Ga", 0.6667, 0.8333, 0.3803], ["Ga", 0.5, 0.0, 0.3803], ["Ga", 0.6667, 0.3333, 0.3803], ["Ga", 0.8333, 0.6667, 0.3803], ["Ga", 0.8333, 0.1667, 0.3803], ["N", 0.1667, 0.6667, 0.3665], ["N", 0.3333, 1.0, 0.3665], ["N", 0.1667, 0.1667, 0.3665], ["N", 0.3333, 0.5, 0.3665], ["N", 0.5, 0.8333, 0.3665], ["N", 0.5, 0.3333, 0.3665], ["N", 0.6667, 0.6667, 0.3665], ["N", 0.8333, 1.0, 0.3665], ["N", 0.6667, 0.1667, 0.3665], ["N", 0.8333, 0.5, 0.3665], ["N", 0.0, 0.8333, 0.3665], ["N", 1.0, 0.3333, 0.3665], ["H", 0.3333, 1.0, 0.3446], ["H", 0.1667, 0.1667, 0.3446], ["H", 0.3333, 0.5, 0.3446], ["H", 0.5, 0.8333, 0.3446], ["H", 0.6667, 0.6667, 0.3446], ["H", 0.6667, 0.1667, 0.3446], ["H", 0.8333, 0.5, 0.3446], ["H", 0.0, 0.8333, 0.3446], ["H", 1.0, 0.3333, 0.3446], ["Ga", 0.0044, 0.5024, 0.0006], ["Ga", 0.1677, 0.8361, 0.0008], ["Ga", 0.0033, 0.0039, 1.0], ["Ga", 0.1699, 0.3386, 0.0001], ["Ga", 0.3333, 0.6694, 0.9994], ["Ga", 0.3335, 0.1666, 0.9989], ["Ga", 0.5023, 0.5078, 0.0003], ["Ga", 0.6729, 0.8344, 0.9999], ["Ga", 0.4984, 0.9988, 0.9996], ["Ga", 0.6676, 0.3335, 0.0071], ["Ga", 0.831, 0.664, 0.0027], ["Ga", 0.8376, 0.1699, 0.9995], ["N", 0.1676, 0.6701, 0.0144], ["N", 0.3347, 0.0029, 0.0142], ["N", 0.1695, 0.1707, 0.0132], ["N", 0.3329, 0.5028, 0.0145], ["N", 0.5039, 0.8347, 0.0128], ["N", 0.5002, 0.3356, 0.0127], ["N", 0.6671, 0.668, 0.0156], ["N", 0.8378, 0.0051, 0.0139], ["N", 0.6674, 0.1656, 0.0136], ["N", 0.8359, 0.4984, 0.0148], ["N", 0.0005, 0.8356, 0.014], ["N", 0.0025, 0.3353, 0.0141], ["Ga", 0.1674, 0.6673, 0.056], ["Ga", 0.3335, 0.0004, 0.0559], ["Ga", 0.1668, 0.1673, 0.0555], ["Ga", 0.3327, 0.5005, 0.0559], ["Ga", 0.5004, 0.8328, 0.0552], ["Ga", 0.498, 0.3336, 0.0562], ["Ga", 0.6662, 0.6672, 0.0566], ["Ga", 0.8341, 0.0005, 0.0557], ["Ga", 0.6669, 0.1645, 0.0564], ["Ga", 0.8355, 0.5012, 0.0572], ["Ga", 0.0008, 0.8345, 0.056], ["Ga", 0.0006, 0.3334, 0.0558], ["N", 0.0, 0.5, 0.0697], ["N", 0.1667, 0.8333, 0.0697], ["N", 0.0, 0.0, 0.0697], ["N", 0.1667, 0.3333, 0.0697], ["N", 0.3333, 0.6667, 0.0697], ["N", 0.3333, 0.1667, 0.0697], ["N", 0.5, 0.5, 0.0697], ["N", 0.6667, 0.8333, 0.0697], ["N", 0.5, 0.0, 0.0697], ["N", 0.6667, 0.3333, 0.0697], ["N", 0.8333, 0.6667, 0.0697], ["N", 0.8333, 0.1667, 0.0697], ["Ga", 0.0, 0.5, 0.1118], ["Ga", 0.1667, 0.8333, 0.1118], ["Ga", 0.0, 0.0, 0.1118], ["Ga", 0.1667, 0.3333, 0.1118], ["Ga", 0.3333, 0.6667, 0.1118], ["Ga", 0.3333, 0.1667, 0.1118], ["Ga", 0.5, 0.5, 0.1118], ["Ga", 0.6667, 0.8333, 0.1118], ["Ga", 0.5, 0.0, 0.1118], ["Ga", 0.6667, 0.3333, 0.1118], ["Ga", 0.8333, 0.6667, 0.1118], ["Ga", 0.8333, 0.1667, 0.1118], ["N", 0.1667, 0.6667, 0.1256], ["N", 0.3333, 1.0, 0.1256], ["N", 0.1667, 0.1667, 0.1256], ["N", 0.3333, 0.5, 0.1256], ["N", 0.5, 0.8333, 0.1256], ["N", 0.5, 0.3333, 0.1256], ["N", 0.6667, 0.6667, 0.1256], ["N", 0.8333, 1.0, 0.1256], ["N", 0.6667, 0.1667, 0.1256], ["N", 0.8333, 0.5, 0.1256], ["N", 0.0, 0.8333, 0.1256], ["N", 1.0, 0.3333, 0.1256], ["Ga", 0.1667, 0.6667, 0.1677], ["Ga", 0.3333, 1.0, 0.1677], ["Ga", 0.1667, 0.1667, 0.1677], ["Ga", 0.3333, 0.5, 0.1677], ["Ga", 0.5, 0.8333, 0.1677], ["Ga", 0.5, 0.3333, 0.1677], ["Ga", 0.6667, 0.6667, 0.1677], ["Ga", 0.8333, 1.0, 0.1677], ["Ga", 0.6667, 0.1667, 0.1677], ["Ga", 0.8333, 0.5, 0.1677], ["Ga", 0.0, 0.8333, 0.1677], ["Ga", 1.0, 0.3333, 0.1677], ["N", 0.0, 0.5, 0.1815], ["N", 0.1667, 0.8333, 0.1815], ["N", 0.0, 0.0, 0.1815], ["N", 0.1667, 0.3333, 0.1815], ["N", 0.3333, 0.6667, 0.1815], ["N", 0.3333, 0.1667, 0.1815], ["N", 0.5, 0.5, 0.1815], ["N", 0.6667, 0.8333, 0.1815], ["N", 0.5, 0.0, 0.1815], ["N", 0.6667, 0.3333, 0.1815], ["N", 0.8333, 0.6667, 0.1815], ["N", 0.8333, 0.1667, 0.1815], ["Ga", 0.0, 0.5, 0.2236], ["Ga", 0.1667, 0.8333, 0.2236], ["Ga", 0.0, 0.0, 0.2236], ["Ga", 0.1667, 0.3333, 0.2236], ["Ga", 0.3333, 0.6667, 0.2236], ["Ga", 0.3333, 0.1667, 0.2236], ["Ga", 0.5, 0.5, 0.2236], ["Ga", 0.6667, 0.8333, 0.2236], ["Ga", 0.5, 0.0, 0.2236], ["Ga", 0.6667, 0.3333, 0.2236], ["Ga", 0.8333, 0.6667, 0.2236], ["Ga", 0.8333, 0.1667, 0.2236], ["N", 0.1667, 0.6667, 0.2374], ["N", 0.3333, 1.0, 0.2374], ["N", 0.1667, 0.1667, 0.2374], ["N", 0.3333, 0.5, 0.2374], ["N", 0.5, 0.8333, 0.2374], ["N", 0.5, 0.3333, 0.2374], ["N", 0.6667, 0.6667, 0.2374], ["N", 0.8333, 1.0, 0.2374], ["N", 0.6667, 0.1667, 0.2374], ["N", 0.8333, 0.5, 0.2374], ["N", 0.0, 0.8333, 0.2374], ["N", 1.0, 0.3333, 0.2374], ["H", 0.3333, 1.0, 0.2593], ["H", 0.1667, 0.1667, 0.2593], ["H", 0.3333, 0.5, 0.2593], ["H", 0.5, 0.8333, 0.2593], ["H", 0.6667, 0.6667, 0.2593], ["H", 0.6667, 0.1667, 0.2593], ["H", 0.8333, 0.5, 0.2593], ["H", 0.0, 0.8333, 0.2593], ["H", 1.0, 0.3333, 0.2593], ["O", 0.7228, 0.6013, 0.8662], ["Hf", 0.6602, 0.4501, 0.8321], ["O", 0.133, 0.6881, 0.8026], ["Ba", 0.6651, 0.0012, 0.9238], ["O", 0.1372, 0.0303, 0.6996], ["O", 0.7214, 0.8504, 0.9619], ["O", 0.385, 0.0459, 0.7209], ["Ba", 0.5989, 0.1861, 0.6878], ["O", 0.0989, 0.7677, 0.6919], ["O", 0.6431, 0.159, 0.7554], ["Hf", 0.5016, 0.8497, 0.6617], ["O", 0.9026, 0.571, 0.7532], ["O", 0.1216, 0.4981, 0.6939], ["O", 0.8477, 0.1921, 0.9604], ["O", 0.4728, 0.6498, 0.847], ["O", 0.8353, 0.8877, 0.706], ["O", 0.4985, 0.131, 0.9078], ["Hf", 0.458, 0.2835, 0.898], ["O", 0.6465, 0.9674, 0.6915], ["Hf", 0.8313, 0.9975, 0.6725], ["Ba", 0.283, 0.303, 0.6849], ["Ba", 0.2308, 0.9287, 0.8506], ["O", 0.9735, 0.9779, 0.6443], ["O", 0.8652, 0.6058, 0.8145], ["O", 0.6598, 0.352, 0.6436], ["Hf", 0.2859, 0.6877, 0.7798], ["O", 0.8176, 0.4364, 0.8575], ["Hf", 0.253, 0.8427, 0.7233], ["Hf", 0.4438, 0.0908, 0.7631], ["O", 0.1761, 0.5281, 0.9131], ["Hf", 0.1646, 0.1721, 0.9327], ["Hf", 0.8607, 0.8124, 0.9428], ["O", 0.0096, 0.5036, 0.6424], ["O", 0.0595, 0.0986, 0.76], ["O", 0.3728, 0.2266, 0.7622], ["Hf", 0.8148, 0.5105, 0.897], ["Ba", 0.9957, 0.1892, 0.8507], ["O", 0.9449, 0.3472, 0.8188], ["O", 0.0155, 0.1926, 0.9114], ["O", 0.3271, 0.3512, 0.9139], ["O", 0.4052, 0.8406, 0.851], ["O", 0.8267, 0.1615, 0.6447], ["Hf", 0.2024, 0.1116, 0.7891], ["O", 0.5402, 0.4985, 0.8084], ["O", 0.3097, 0.6598, 0.9601], ["O", 0.1789, 0.8388, 0.9608], ["Hf", 0.662, 0.5125, 0.6619], ["O", 0.333, 0.6775, 0.6421], ["O", 0.2716, 0.5075, 0.7903], ["O", 0.5878, 0.4408, 0.7], ["Hf", 0.3552, 0.5312, 0.936], ["O", 0.1251, 0.8781, 0.7516], ["Hf", 0.7862, 0.2453, 0.7889], ["O", 0.3172, 0.1517, 0.9593], ["O", 0.0623, 0.9229, 0.8082], ["O", 0.7131, 0.8931, 0.8557], ["O", 0.4905, 0.3233, 0.8572], ["Hf", 0.3445, 0.0025, 0.9341], ["O", 0.3884, 0.879, 0.7585], ["O", 0.2919, 0.8262, 0.9102], ["Hf", 0.9766, 0.7475, 0.7826], ["O", 0.6294, 0.4361, 0.9139], ["Hf", 0.9764, 0.3295, 0.6687], ["O", 0.2213, 0.2443, 0.8201], ["O", 0.6725, 0.3285, 0.8013], ["O", 0.2366, 0.0794, 0.9059], ["O", 0.4878, 0.5318, 0.9626], ["Hf", 0.2989, 0.6454, 0.8732], ["Hf", 0.1358, 0.6763, 0.9339], ["O", 0.9708, 0.1742, 0.692], ["O", 0.9327, 0.323, 0.7583], ["O", 0.7061, 0.055, 0.8074], ["O", 0.6672, 0.8445, 0.6438], ["Hf", 0.9909, 0.5354, 0.8315], ["O", 0.8336, 0.6738, 0.6454], ["O", 0.4956, 0.769, 0.7915], ["O", 0.016, 0.5039, 0.9611], ["O", 0.3495, 0.7868, 0.6924], ["O", 0.4958, 0.0, 0.6427], ["O", 0.0179, 0.0005, 0.9587], ["O", 0.1181, 0.6463, 0.8633], ["Hf", 0.9813, 0.4723, 0.7312], ["O", 0.1715, 0.3413, 0.959], ["O", 0.3418, 0.0422, 0.801], ["O", 0.8172, 0.647, 0.9642], ["Ba", 0.6629, 0.9235, 0.7473], ["O", 0.8612, 0.3664, 0.9104], ["Hf", 0.1665, 0.6586, 0.6661], ["Hf", 0.9887, 0.3382, 0.9342], ["Hf", 0.1161, 0.9385, 0.6624], ["O", 0.8515, 0.7961, 0.7612], ["O", 0.9694, 0.6846, 0.916], ["Hf", 0.9991, 0.9479, 0.7328], ["O", 0.2765, 0.1117, 0.6457], ["O", 0.1409, 0.336, 0.6452], ["O", 0.4906, 0.0066, 0.9605], ["O", 0.1672, 0.8131, 0.6396], ["O", 0.4932, 0.4943, 0.6442], ["O", 0.2177, 0.4612, 0.8536], ["O", 0.7767, 0.8233, 0.907], ["Ba", 0.6318, 0.4856, 0.7544], ["Hf", 0.6385, 0.7136, 0.8765], ["O", 0.8542, 0.3672, 0.6981], ["Hf", 0.5673, 0.8725, 0.8273], ["Hf", 0.3487, 0.4571, 0.8219], ["O", 0.1816, 0.6406, 0.7429], ["O", 0.4637, 0.667, 0.903]]}, "structure_after_r2scan": {"lattice_angstrom": [[9.567, 5.524, 0.0], [-9.567, 5.524, 0.0], [0.0, 0.0, 46.458]], "sites_fractional": [["Ga", 0.9988, 0.4948, 0.6038], ["Ga", 0.168, 0.8297, 0.602], ["Ga", 0.9989, 0.0002, 0.6024], ["Ga", 0.1633, 0.3292, 0.6071], ["Ga", 0.3318, 0.6628, 0.6022], ["Ga", 0.3213, 0.1527, 0.6072], ["Ga", 0.4956, 0.4948, 0.6046], ["Ga", 0.6661, 0.8295, 0.6027], ["Ga", 0.4999, 0.0006, 0.6027], ["Ga", 0.6636, 0.3322, 0.6041], ["Ga", 0.8371, 0.6678, 0.6041], ["Ga", 0.8319, 0.1643, 0.6052], ["N", 0.1646, 0.661, 0.5891], ["N", 0.3328, 0.9964, 0.5895], ["N", 0.1644, 0.1664, 0.5904], ["N", 0.3302, 0.495, 0.5909], ["N", 0.4994, 0.8316, 0.5896], ["N", 0.4921, 0.325, 0.5913], ["N", 0.6662, 0.6622, 0.5905], ["N", 0.8304, 0.9986, 0.5898], ["N", 0.6683, 0.1681, 0.5907], ["N", 0.8334, 0.4991, 0.5906], ["N", 0.001, 0.8331, 0.5896], ["N", 0.998, 0.3282, 0.5905], ["Ga", 0.1661, 0.6656, 0.5477], ["Ga", 0.3334, 0.0006, 0.548], ["Ga", 0.1673, 0.1677, 0.5487], ["Ga", 0.3325, 0.4983, 0.5486], ["Ga", 0.5, 0.8333, 0.5478], ["Ga", 0.498, 0.3313, 0.5491], ["Ga", 0.6666, 0.6657, 0.5484], ["Ga", 0.833, 0.0006, 0.5481], ["Ga", 0.6678, 0.1675, 0.5484], ["Ga", 0.8336, 0.5, 0.5485], ["Ga", 0.9999, 0.8333, 0.5478], ["Ga", 0.0003, 0.3323, 0.5487], ["N", 0.0, 0.5, 0.5343], ["N", 0.1667, 0.8333, 0.5343], ["N", 0.0, 0.0, 0.5343], ["N", 0.1667, 0.3333, 0.5343], ["N", 0.3333, 0.6667, 0.5343], ["N", 0.3333, 0.1667, 0.5343], ["N", 0.5, 0.5, 0.5343], ["N", 0.6667, 0.8333, 0.5343], ["N", 0.5, 0.0, 0.5343], ["N", 0.6667, 0.3333, 0.5343], ["N", 0.8333, 0.6667, 0.5343], ["N", 0.8333, 0.1667, 0.5343], ["Ga", 0.0, 0.5, 0.4921], ["Ga", 0.1667, 0.8333, 0.4921], ["Ga", 0.0, 0.0, 0.4921], ["Ga", 0.1667, 0.3333, 0.4921], ["Ga", 0.3333, 0.6667, 0.4921], ["Ga", 0.3333, 0.1667, 0.4921], ["Ga", 0.5, 0.5, 0.4921], ["Ga", 0.6667, 0.8333, 0.4921], ["Ga", 0.5, 0.0, 0.4921], ["Ga", 0.6667, 0.3333, 0.4921], ["Ga", 0.8333, 0.6667, 0.4921], ["Ga", 0.8333, 0.1667, 0.4921], ["N", 0.1667, 0.6667, 0.4783], ["N", 0.3333, 1.0, 0.4783], ["N", 0.1667, 0.1667, 0.4783], ["N", 0.3333, 0.5, 0.4783], ["N", 0.5, 0.8333, 0.4783], ["N", 0.5, 0.3333, 0.4783], ["N", 0.6667, 0.6667, 0.4783], ["N", 0.8333, 1.0, 0.4783], ["N", 0.6667, 0.1667, 0.4783], ["N", 0.8333, 0.5, 0.4783], ["N", 0.0, 0.8333, 0.4783], ["N", 1.0, 0.3333, 0.4783], ["Ga", 0.1667, 0.6667, 0.4362], ["Ga", 0.3333, 1.0, 0.4362], ["Ga", 0.1667, 0.1667, 0.4362], ["Ga", 0.3333, 0.5, 0.4362], ["Ga", 0.5, 0.8333, 0.4362], ["Ga", 0.5, 0.3333, 0.4362], ["Ga", 0.6667, 0.6667, 0.4362], ["Ga", 0.8333, 1.0, 0.4362], ["Ga", 0.6667, 0.1667, 0.4362], ["Ga", 0.8333, 0.5, 0.4362], ["Ga", 0.0, 0.8333, 0.4362], ["Ga", 1.0, 0.3333, 0.4362], ["N", 0.0, 0.5, 0.4224], ["N", 0.1667, 0.8333, 0.4224], ["N", 0.0, 0.0, 0.4224], ["N", 0.1667, 0.3333, 0.4224], ["N", 0.3333, 0.6667, 0.4224], ["N", 0.3333, 0.1667, 0.4224], ["N", 0.5, 0.5, 0.4224], ["N", 0.6667, 0.8333, 0.4224], ["N", 0.5, 0.0, 0.4224], ["N", 0.6667, 0.3333, 0.4224], ["N", 0.8333, 0.6667, 0.4224], ["N", 0.8333, 0.1667, 0.4224], ["Ga", 0.0, 0.5, 0.3803], ["Ga", 0.1667, 0.8333, 0.3803], ["Ga", 0.0, 0.0, 0.3803], ["Ga", 0.1667, 0.3333, 0.3803], ["Ga", 0.3333, 0.6667, 0.3803], ["Ga", 0.3333, 0.1667, 0.3803], ["Ga", 0.5, 0.5, 0.3803], ["Ga", 0.6667, 0.8333, 0.3803], ["Ga", 0.5, 0.0, 0.3803], ["Ga", 0.6667, 0.3333, 0.3803], ["Ga", 0.8333, 0.6667, 0.3803], ["Ga", 0.8333, 0.1667, 0.3803], ["N", 0.1667, 0.6667, 0.3665], ["N", 0.3333, 1.0, 0.3665], ["N", 0.1667, 0.1667, 0.3665], ["N", 0.3333, 0.5, 0.3665], ["N", 0.5, 0.8333, 0.3665], ["N", 0.5, 0.3333, 0.3665], ["N", 0.6667, 0.6667, 0.3665], ["N", 0.8333, 1.0, 0.3665], ["N", 0.6667, 0.1667, 0.3665], ["N", 0.8333, 0.5, 0.3665], ["N", 0.0, 0.8333, 0.3665], ["N", 1.0, 0.3333, 0.3665], ["H", 0.3333, 1.0, 0.3446], ["H", 0.1667, 0.1667, 0.3446], ["H", 0.3333, 0.5, 0.3446], ["H", 0.5, 0.8333, 0.3446], ["H", 0.6667, 0.6667, 0.3446], ["H", 0.6667, 0.1667, 0.3446], ["H", 0.8333, 0.5, 0.3446], ["H", 0.0, 0.8333, 0.3446], ["H", 1.0, 0.3333, 0.3446], ["Ga", 0.0033, 0.5007, 0.0002], ["Ga", 0.1677, 0.8359, 0.0003], ["Ga", 0.0043, 0.005, 0.0001], ["Ga", 0.1702, 0.3385, 0.9994], ["Ga", 0.3324, 0.6681, 0.9991], ["Ga", 0.333, 0.1657, 0.9986], ["Ga", 0.5021, 0.5081, 0.9993], ["Ga", 0.6687, 0.836, 0.0006], ["Ga", 0.4979, 0.9993, 0.9989], ["Ga", 0.6674, 0.3338, 0.006], ["Ga", 0.8322, 0.6667, 0.0012], ["Ga", 0.8377, 0.1697, 0.9987], ["N", 0.1665, 0.6691, 0.0141], ["N", 0.3344, 0.0025, 0.014], ["N", 0.1701, 0.1713, 0.0132], ["N", 0.3333, 0.5026, 0.0141], ["N", 0.5005, 0.8348, 0.0131], ["N", 0.5, 0.3359, 0.0124], ["N", 0.6674, 0.6692, 0.0149], ["N", 0.8375, 0.0049, 0.0139], ["N", 0.6678, 0.1663, 0.0132], ["N", 0.8354, 0.5003, 0.0139], ["N", 0.0015, 0.8366, 0.0138], ["N", 0.0027, 0.3349, 0.0138], ["Ga", 0.1673, 0.6673, 0.0557], ["Ga", 0.3334, 0.0002, 0.0556], ["Ga", 0.1669, 0.1675, 0.0554], ["Ga", 0.3327, 0.5004, 0.0556], ["Ga", 0.4997, 0.833, 0.0553], ["Ga", 0.498, 0.3337, 0.0559], ["Ga", 0.6663, 0.6671, 0.0561], ["Ga", 0.8342, 0.0008, 0.0556], ["Ga", 0.6669, 0.1646, 0.056], ["Ga", 0.8354, 0.5016, 0.0566], ["Ga", 0.0008, 0.8344, 0.0558], ["Ga", 0.0008, 0.3333, 0.0556], ["N", 0.0, 0.5, 0.0697], ["N", 0.1667, 0.8333, 0.0697], ["N", 0.0, 0.0, 0.0697], ["N", 0.1667, 0.3333, 0.0697], ["N", 0.3333, 0.6667, 0.0697], ["N", 0.3333, 0.1667, 0.0697], ["N", 0.5, 0.5, 0.0697], ["N", 0.6667, 0.8333, 0.0697], ["N", 0.5, 0.0, 0.0697], ["N", 0.6667, 0.3333, 0.0697], ["N", 0.8333, 0.6667, 0.0697], ["N", 0.8333, 0.1667, 0.0697], ["Ga", 0.0, 0.5, 0.1118], ["Ga", 0.1667, 0.8333, 0.1118], ["Ga", 0.0, 0.0, 0.1118], ["Ga", 0.1667, 0.3333, 0.1118], ["Ga", 0.3333, 0.6667, 0.1118], ["Ga", 0.3333, 0.1667, 0.1118], ["Ga", 0.5, 0.5, 0.1118], ["Ga", 0.6667, 0.8333, 0.1118], ["Ga", 0.5, 0.0, 0.1118], ["Ga", 0.6667, 0.3333, 0.1118], ["Ga", 0.8333, 0.6667, 0.1118], ["Ga", 0.8333, 0.1667, 0.1118], ["N", 0.1667, 0.6667, 0.1256], ["N", 0.3333, 1.0, 0.1256], ["N", 0.1667, 0.1667, 0.1256], ["N", 0.3333, 0.5, 0.1256], ["N", 0.5, 0.8333, 0.1256], ["N", 0.5, 0.3333, 0.1256], ["N", 0.6667, 0.6667, 0.1256], ["N", 0.8333, 1.0, 0.1256], ["N", 0.6667, 0.1667, 0.1256], ["N", 0.8333, 0.5, 0.1256], ["N", 0.0, 0.8333, 0.1256], ["N", 1.0, 0.3333, 0.1256], ["Ga", 0.1667, 0.6667, 0.1677], ["Ga", 0.3333, 1.0, 0.1677], ["Ga", 0.1667, 0.1667, 0.1677], ["Ga", 0.3333, 0.5, 0.1677], ["Ga", 0.5, 0.8333, 0.1677], ["Ga", 0.5, 0.3333, 0.1677], ["Ga", 0.6667, 0.6667, 0.1677], ["Ga", 0.8333, 1.0, 0.1677], ["Ga", 0.6667, 0.1667, 0.1677], ["Ga", 0.8333, 0.5, 0.1677], ["Ga", 0.0, 0.8333, 0.1677], ["Ga", 1.0, 0.3333, 0.1677], ["N", 0.0, 0.5, 0.1815], ["N", 0.1667, 0.8333, 0.1815], ["N", 0.0, 0.0, 0.1815], ["N", 0.1667, 0.3333, 0.1815], ["N", 0.3333, 0.6667, 0.1815], ["N", 0.3333, 0.1667, 0.1815], ["N", 0.5, 0.5, 0.1815], ["N", 0.6667, 0.8333, 0.1815], ["N", 0.5, 0.0, 0.1815], ["N", 0.6667, 0.3333, 0.1815], ["N", 0.8333, 0.6667, 0.1815], ["N", 0.8333, 0.1667, 0.1815], ["Ga", 0.0, 0.5, 0.2236], ["Ga", 0.1667, 0.8333, 0.2236], ["Ga", 0.0, 0.0, 0.2236], ["Ga", 0.1667, 0.3333, 0.2236], ["Ga", 0.3333, 0.6667, 0.2236], ["Ga", 0.3333, 0.1667, 0.2236], ["Ga", 0.5, 0.5, 0.2236], ["Ga", 0.6667, 0.8333, 0.2236], ["Ga", 0.5, 0.0, 0.2236], ["Ga", 0.6667, 0.3333, 0.2236], ["Ga", 0.8333, 0.6667, 0.2236], ["Ga", 0.8333, 0.1667, 0.2236], ["N", 0.1667, 0.6667, 0.2374], ["N", 0.3333, 1.0, 0.2374], ["N", 0.1667, 0.1667, 0.2374], ["N", 0.3333, 0.5, 0.2374], ["N", 0.5, 0.8333, 0.2374], ["N", 0.5, 0.3333, 0.2374], ["N", 0.6667, 0.6667, 0.2374], ["N", 0.8333, 1.0, 0.2374], ["N", 0.6667, 0.1667, 0.2374], ["N", 0.8333, 0.5, 0.2374], ["N", 0.0, 0.8333, 0.2374], ["N", 1.0, 0.3333, 0.2374], ["H", 0.3333, 1.0, 0.2593], ["H", 0.1667, 0.1667, 0.2593], ["H", 0.3333, 0.5, 0.2593], ["H", 0.5, 0.8333, 0.2593], ["H", 0.6667, 0.6667, 0.2593], ["H", 0.6667, 0.1667, 0.2593], ["H", 0.8333, 0.5, 0.2593], ["H", 0.0, 0.8333, 0.2593], ["H", 1.0, 0.3333, 0.2593], ["O", 0.7041, 0.5956, 0.8681], ["Hf", 0.6564, 0.4597, 0.8318], ["O", 0.1264, 0.7229, 0.7996], ["Ba", 0.6666, 0.0253, 0.9201], ["O", 0.1432, 0.9802, 0.6978], ["O", 0.7007, 0.8585, 0.9618], ["O", 0.393, 0.0806, 0.7186], ["Ba", 0.6171, 0.189, 0.6874], ["O", 0.0611, 0.7123, 0.694], ["O", 0.6502, 0.1712, 0.7544], ["Hf", 0.4973, 0.8468, 0.6627], ["O", 0.8968, 0.6001, 0.7514], ["O", 0.1362, 0.4941, 0.695], ["O", 0.8502, 0.1916, 0.9597], ["O", 0.477, 0.682, 0.8454], ["O", 0.87, 0.8556, 0.6928], ["O", 0.4951, 0.1211, 0.9069], ["Hf", 0.4594, 0.2773, 0.8974], ["O", 0.6494, 0.9464, 0.693], ["Hf", 0.8253, 0.9846, 0.6695], ["Ba", 0.3031, 0.2603, 0.6836], ["Ba", 0.2342, 0.9523, 0.8465], ["O", 0.9657, 0.9716, 0.6416], ["O", 0.8582, 0.6308, 0.8134], ["O", 0.6662, 0.3559, 0.6435], ["Hf", 0.283, 0.7245, 0.7775], ["O", 0.8251, 0.455, 0.8555], ["Hf", 0.2425, 0.8724, 0.7194], ["Hf", 0.4508, 0.1158, 0.7605], ["O", 0.1737, 0.5239, 0.9128], ["Hf", 0.1683, 0.1744, 0.932], ["Hf", 0.8429, 0.8304, 0.9439], ["O", 0.0174, 0.4844, 0.6433], ["O", 0.0806, 0.131, 0.7537], ["O", 0.3855, 0.2574, 0.7606], ["Hf", 0.8113, 0.4947, 0.8966], ["Ba", 0.9946, 0.214, 0.8483], ["O", 0.9574, 0.3824, 0.8161], ["O", 0.0201, 0.1928, 0.9104], ["O", 0.3316, 0.3514, 0.9133], ["O", 0.4207, 0.8782, 0.8532], ["O", 0.8395, 0.1595, 0.6459], ["Hf", 0.2064, 0.1391, 0.7856], ["O", 0.5363, 0.5137, 0.8103], ["O", 0.3085, 0.6543, 0.96], ["O", 0.1781, 0.8361, 0.9604], ["Hf", 0.6711, 0.5149, 0.6625], ["O", 0.3369, 0.6776, 0.6423], ["O", 0.2776, 0.5486, 0.7889], ["O", 0.5975, 0.4358, 0.6998], ["Hf", 0.3581, 0.5322, 0.9344], ["O", 0.1169, 0.8985, 0.7501], ["Hf", 0.7944, 0.2728, 0.7873], ["O", 0.3136, 0.1463, 0.9591], ["O", 0.0571, 0.9544, 0.8054], ["O", 0.7228, 0.9121, 0.8549], ["O", 0.5002, 0.3096, 0.8568], ["Hf", 0.34, 0.9963, 0.9335], ["O", 0.3844, 0.9048, 0.7535], ["O", 0.2941, 0.8184, 0.9099], ["Hf", 0.968, 0.7754, 0.7808], ["O", 0.6298, 0.4162, 0.9157], ["Hf", 0.997, 0.3191, 0.6724], ["O", 0.2215, 0.2737, 0.8162], ["O", 0.6758, 0.3514, 0.7988], ["O", 0.2382, 0.0782, 0.9055], ["O", 0.4891, 0.5312, 0.9615], ["Hf", 0.3079, 0.6736, 0.8728], ["Hf", 0.137, 0.67, 0.9344], ["O", 0.9699, 0.1411, 0.695], ["O", 0.9375, 0.3621, 0.7568], ["O", 0.724, 0.0864, 0.8081], ["O", 0.6598, 0.8383, 0.6427], ["Hf", 0.9929, 0.566, 0.8287], ["O", 0.8493, 0.6793, 0.6452], ["O", 0.4942, 0.8127, 0.7914], ["O", 0.0112, 0.497, 0.9607], ["O", 0.3398, 0.8094, 0.6901], ["O", 0.5101, 0.0023, 0.6424], ["O", 0.013, 0.0073, 0.9589], ["O", 0.1344, 0.6726, 0.8585], ["Hf", 0.9843, 0.5079, 0.7285], ["O", 0.1733, 0.3402, 0.9585], ["O", 0.3374, 0.0584, 0.7972], ["O", 0.8262, 0.6674, 0.9625], ["Ba", 0.6656, 0.9424, 0.7502], ["O", 0.8535, 0.3416, 0.9073], ["Hf", 0.1653, 0.6459, 0.6671], ["Hf", 0.9908, 0.3356, 0.933], ["Hf", 0.0334, 0.8587, 0.6643], ["O", 0.8497, 0.8341, 0.7567], ["O", 0.9746, 0.6578, 0.9133], ["Hf", 0.0002, 0.9696, 0.7281], ["O", 0.2683, 0.0987, 0.6441], ["O", 0.1497, 0.3232, 0.6465], ["O", 0.4894, 0.0077, 0.9599], ["O", 0.1441, 0.792, 0.6409], ["O", 0.5062, 0.498, 0.6443], ["O", 0.2287, 0.4833, 0.8542], ["O", 0.7799, 0.8349, 0.9057], ["Ba", 0.6264, 0.5045, 0.7541], ["Hf", 0.64, 0.7277, 0.8752], ["O", 0.8685, 0.3701, 0.6968], ["Hf", 0.5759, 0.9031, 0.8281], ["Hf", 0.3448, 0.4851, 0.8202], ["O", 0.1812, 0.6688, 0.7409], ["O", 0.4679, 0.673, 0.9023]]}, "definitions": "The barrier for holes is the channel's valence edge less the insulator's, and that for electrons is the insulator's conduction edge less the channel's. By our own rule, the glass's valence edge passes over one filled level for every 20 anions, which in oxides usually puts it 0.2 to 0.7 eV under the highest, and with nitrogen can put it further. Its conduction edge passes over up to as many empty levels that are spread over fewer than ten atoms.", "run_times": ["r²SCAN and HSE06 on the channel's crystal (4 atoms): 11 s on 16 vCPUs (Intel Xeon).", "melt, quench and vibrations of the glass with PET-MAD, 6 runs (98 atoms): 853 to 956 s each on 4 vCPUs (Intel Xeon).", "r²SCAN relaxation of the glass in the DFT code, 6 runs (98 atoms): 169 to 1,075 s each on 16 vCPUs (AMD EPYC, Intel Xeon).", "levels of the glass in the DFT code, once with HSE06 and twice with dielectric-dependent PBE0, 6 runs (98 atoms): 490 to 875 s each on 16 vCPUs (AMD EPYC, Intel Xeon).", "melt and quench of the insulator on the channel with PET-MAD, 10 runs (275 atoms): 776 to 3,564 s each on 16 vCPUs (AMD EPYC, Intel Xeon).", "r²SCAN relaxation of the stack in the DFT code, 10 runs (365 atoms): 426 to 1,045 s each on 16 vCPUs (AMD EPYC, Intel Xeon)."]}